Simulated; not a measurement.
{"formula": "BiPaSe4", "space_group": "P2/m", "property": "electric field gradients and quadrupole couplings", "method": {"name": "r²SCAN+rVV10", "program": "dft", "known_error": "In our tests on 74 crystals, 83 quadrupole couplings of various elements lay typically 10% from the measured ones, and within 25% four times in five, though small ones can be far off."}, "notes": ["The gradients are for atoms at rest. Vzz is the tensor's principal value of largest size. A coupling is the size of eQVzz/h, for the isotope's tabulated quadrupole moment Q (Stone, IAEA, INDC(NDS)-0833, 2021, and for Bi arXiv:2503.19488). A site's number counts its element's sites in the structure's order. The gradients are calculated with harder PAW data than usual, which can change the gradients at elements other than Bi by about a tenth.", "Spin–orbit coupling is left out, which can move the gradients at and beside Bi and Pa. In our tests it moved some heavy elements' by next to nothing, and Bi's in Bi₂Se₃ by over half.", "The remaining notes are on the crystal's structure and ground state.", "Few compounds of Pa have been made, so a missing competing phase is likelier than usual.", "Without spin–orbit coupling, the gap in r²SCAN+rVV10 of a compound of Pb, Bi or Po can be far wider than the real one, as it is in PbTe and Bi₂Te₃.", "With spin–orbit coupling a gap in r²SCAN+rVV10 is usually too narrow, so it needn't be nearer the real one than the gap without."], "structure": {"cell": {"a": 6.153, "b": 4.171, "c": 7.151, "beta": 89.79}, "sites": [["Bi", "1a", 0, 0, 0], ["Pa", "1f", 0, 0.5, 0.5], ["Se", "2m", 0.2503, 0, 0.6502], ["Se", "2n", 0.2558, 0.5, 0.1852]], "relaxed_in": "r²SCAN+rVV10", "starting_structure": "a calculated one from the Alexandria database"}, "values": {"sites": {"Bi": {"Vzz_1e21_V_per_m2": 12.8, "asymmetry": 0.35, "Vzz_axis": "at 27° to its shortest bond (to Se)", "isotope": "209Bi", "quadrupole_coupling_size_MHz": 131, "highest_NQR_line_MHz": 21.6}, "Pa": {"Vzz_1e21_V_per_m2": 18.0, "asymmetry": 0.03}, "Se1": {"Vzz_1e21_V_per_m2": 12.7, "asymmetry": 0.09}, "Se2": {"Vzz_1e21_V_per_m2": -15.4, "asymmetry": 0.02}}}, "ground_state": {"method": "r²SCAN+rVV10", "program": "dft", "energy_above_hull_meV_per_atom": 9, "magnetic_order": "none"}, "notes_on_the_results": {"notes": ["By Löwdin's projections, Bi's p orbital along the axis of Vzz holds 0.71 electrons, and the two across it 0.76 each on average. These counts move charge from anions to cations, so they compare only between sites with like neighbours, and to about 0.03 electron. In our tests an imbalance of under 0.2 electron followed the gradient poorly."]}, "run_times": {"this_property": ["r²SCAN+rVV10 single point with electric field gradients (6 atoms, 210 k-points, 800 eV cutoff): 2.4 min on 4 vCPUs (Intel Xeon).", "r²SCAN+rVV10 single point (6 atoms, 210 k-points): 51 s on 4 vCPUs (Intel Xeon).", "Together these used 13 vCPU-minutes."]}}